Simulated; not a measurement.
{"formula": "MgGa2", "space_group": "P6_3/mmc", "property": "optical response and colour of a metal", "method": {"name": "r²SCAN", "program": "dft", "known_error": "In our tests on 21 metals, its reflectance near 633 nm missed the measured one by 4 percentage points in the median, but by 19 to 28 in copper, TiN and AuAl₂, and in an earlier test by 38 in VN."}, "notes": ["The spectrum is that of independent particles, without local fields or spin–orbit coupling. The free electrons' damping isn't calculated, but taken as 0.1 eV. The transitions between bands are smeared by 0.1 eV, and their lifetimes, which would smooth peaks and dips, are left out.", "A reflectance is a flat surface's at normal incidence, and the colour is that of its mirror reflection in daylight. They and ε are means over polarisations. The film is free-standing and has that mean ε, and the sunlight is AM1.5G. The sphere is far smaller than the wavelength, and a value for a range is a mean over photon energy. The dip is the lowest clear local minimum from 390 to 750 nm, and its place is only rough.", "The lowest plasmon is taken as the first energy at which ε₁ rises through zero with an ε₂ under 2, or under 5 if that zero is sharp. The strongest peak of energy loss can lie far higher. Over 8 eV ε₁ often grazes zero, so the plasmon can be many eV wide, and another zero could have counted. Its energy hasn't been tested against measurement."], "structure": {"cell": {"a": 4.282, "c": 6.938}, "sites": [["Mg", "2b", 0, 0, 0.25], ["Ga", "4f", "1/3", "2/3", 0.0533]], "relaxed_in": "r²SCAN", "starting_structure": "a measured one from the Crystallography Open Database"}, "values": {"unscreened_plasma_energy_of_free_electrons_eV": 5.12, "least_unscreened_plasma_energy_over_polarisations_eV": 4.43, "polarisation_of_plasmon_and_onset": "across c", "lowest_plasmon_eV": 13.78, "interband_onset_eV": null, "reflectance_percent": {"450 nm": 72, "550 nm": 75, "633 nm": 72, "650 nm": 70}, "permittivity_at_633_nm": {"ε1": 19, "ε2": 85}, "dip_in_reflectance": {"wavelength_nm": 500, "reflectance_percent": 70}, "interband_ε2": {"0.5 eV": 20, "0.75 eV": 19, "1 eV": 22, "1.25 eV": 22, "1.5 eV": 26, "2 eV": 86, "3 eV": 26, "5 eV": 3.4}, "colour_CIELAB": {"L*": 89, "a*": -1, "b*": 1, "C*": 1}, "sunlight_absorbed_by_an_opaque_piece_percent": 35, "daylight_through_a_10_nm_film_percent": 5, "width_of_hyperbolic_range_eV": 0.0, "absorption_of_a_small_sphere_in_water_um2_per_um3": {"400 to 700 nm": 5.7, "700 to 1350 nm": 2.6}, "mean_interband_ε2_from_800_to_2500_nm": 21}, "ground_state": {"method": "r²SCAN", "program": "dft", "energy_above_hull_meV_per_atom": 0, "magnetic_order": "none"}, "notes_on_the_results": {"notes": ["The free electrons' plasma energy is 5.12 eV (5.4 across c and 4.4 along c). The plasmon is given for light polarised across c, where the crystal conducts best. That polarisation's ε₁ first rises through zero at 0.84 eV, but with an ε₂ of 18 that is too damped to count as a plasmon. The lowest zero that is sharp, or has little loss, is the plasmon at 13.78 eV.", "Up to 8 eV, the mean ε₂ of the transitions between bands has a local peak of 86 at 2.0 eV. For light polarised across c, the ε₂ of the transitions between bands is already over 1 at 0.3 eV, the lowest energy that is looked at, so no onset is given. A clear window, in which it stays under 1 just above the plasmon, is looked for only where the plasmon lies under 5 eV.", "At 633 nm, depending on the polarisation, it reflects 73% across c and 69% along c, a contrast of 4 points.", "Between 0.5 and 5 eV, a small sphere of it in water absorbs with its most prominent peak at 0.82 eV, where its cross-section for each volume is 4.1 μm² per μm³ and ε is −2.7 + 18i for the polarisation that absorbs most. By 5 eV that cross-section has risen further, to 49. The sphere's plasmon needs ε₁ near −3.5 and a small ε₂.", "From 0.74 eV to 0.84 eV, ε₁ is negative for one polarisation and positive for another. But to count as hyperbolic it has to be larger in size than ε₂ in both, and no such range is 0.05 eV wide. Within that stretch it comes nearest at 0.82 eV, where ε is −2.7 + 18i across c and 4.2 + 37i along c."]}, "run_times": {"this_property": ["r²SCAN single point with independent-particle optics (6 atoms, 700 k-points, 33 empty bands): 5.9 min on 4 vCPUs (AMD EPYC)."]}}